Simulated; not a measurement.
{"material": "amorphous Si₅₅N₂₈C₁₂H₅ at 2.424 g/cm³", "nominal_atomic_percent": {"C": 12.0, "H": 5.0, "N": 28.0, "Si": 55.0}, "how_its_cells_were_made": "Learned potentials (NEPs) cooled 6 melts of about 103 atoms (starting temperature 3400 to 4000 K) at 7.5 to 33 K/ps, at the stated density. Of several coolings of each, the amorphous one of lowest energy was annealed by the learned potential PET-MAD. The amorphous ones were 2 from NEP89 and 4 from the NEP fitted to PBEsol. VASP, in r²SCAN+rVV10 without spin, then relaxed each glass's atoms at 0 K. Springs hindered gas molecules from forming while it was hot. The density is an input. So fast a quench leaves far more dangling bonds than a real film has, and the composition may really crystallise or unmix.", "cell": "Number 2 of 6. One cell's values scatter about the glass's.", "atoms_in_the_cell": {"C": 13, "H": 5, "N": 29, "Si": 57}, "structure": {"method": "A learned potential's quench, last relaxed in r²SCAN+rVV10 by our DFT code.", "cubic_cell_side_angstrom": 11.41, "positions_angstrom": {"C": [[10.37, 6.93, 1.9], [2.8, 5.97, 5.89], [0.39, 4.11, 3.51], [10.81, 11.05, 10.68], [0.04, 1.29, 1.97], [2.23, 2.81, 5.89], [4.75, 2.02, 1.84], [6.37, 3.33, 3.64], [5.38, 8.3, 6.46], [6.66, 2.94, 10.86], [1.94, 6.96, 3.16], [1.95, 7.15, 8.59], [0.76, 8.06, 11.25]], "H": [[6.84, 9.51, 8.24], [8.3, 5.29, 8.81], [7.03, 2.35, 6.12], [6.2, 9.89, 11.3], [7.88, 7.66, 9.16]], "N": [[4.56, 10.7, 8.3], [9.18, 2.72, 2.92], [3.72, 3.31, 10.68], [2.52, 1.3, 8.53], [1.66, 9.99, 8.63], [4.46, 5.66, 8.35], [2.48, 0.99, 3.62], [4.76, 1.35, 5.21], [10.89, 4.04, 5.94], [11.35, 1.49, 4.88], [5.0, 8.23, 9.62], [3.46, 6.26, 10.87], [5.03, 4.71, 1.24], [1.1, 2.35, 10.95], [6.41, 5.92, 10.55], [3.45, 4.28, 3.63], [10.65, 4.06, 0.91], [1.89, 11.05, 11.34], [4.54, 0.74, 10.69], [11.11, 6.62, 4.91], [9.29, 6.38, 10.96], [4.88, 3.89, 6.18], [1.52, 8.53, 5.98], [1.0, 5.09, 10.25], [0.72, 10.45, 4.03], [2.62, 11.14, 6.14], [8.82, 5.18, 4.14], [2.1, 4.55, 1.21], [7.93, 4.84, 1.5]], "Si": [[3.59, 10.99, 0.25], [4.8, 3.7, 2.67], [2.06, 9.87, 4.99], [5.66, 4.73, 7.48], [5.37, 11.4, 4.17], [1.44, 2.2, 7.49], [6.31, 9.48, 5.17], [6.65, 2.74, 8.89], [10.8, 2.98, 2.32], [1.98, 4.97, 2.87], [10.22, 7.76, 0.15], [0.96, 9.95, 10.36], [4.34, 7.1, 5.37], [8.95, 10.29, 2.3], [5.83, 2.71, 5.33], [8.58, 1.26, 2.1], [9.58, 0.75, 9.73], [0.59, 3.08, 5.02], [9.34, 9.95, 11.41], [4.91, 9.09, 11.19], [8.08, 6.82, 4.43], [2.43, 2.5, 9.82], [1.78, 6.71, 10.32], [10.88, 0.98, 6.51], [8.05, 1.64, 11.3], [4.86, 6.52, 9.84], [3.05, 1.23, 5.24], [6.46, 6.65, 6.16], [2.87, 11.1, 7.93], [1.39, 6.97, 5.04], [2.79, 5.83, 7.74], [10.72, 3.68, 7.6], [5.52, 0.43, 9.27], [6.58, 4.66, 0.36], [9.08, 2.07, 7.96], [6.38, 1.58, 2.76], [1.3, 4.33, 8.69], [8.02, 4.02, 3.1], [4.94, 2.25, 0.0], [0.78, 4.0, 0.15], [0.58, 0.82, 0.3], [7.58, 11.03, 10.19], [9.55, 5.43, 1.01], [1.61, 8.55, 7.7], [10.53, 5.04, 4.62], [10.15, 7.58, 3.76], [3.79, 0.54, 2.5], [3.44, 8.15, 3.47], [0.75, 0.7, 3.53], [5.41, 9.14, 8.15], [11.07, 9.51, 3.06], [5.22, 8.14, 1.93], [7.16, 8.61, 3.12], [3.55, 4.75, 0.28], [0.69, 7.76, 1.86], [3.36, 4.25, 5.39], [7.98, 6.34, 9.83]]}}, "density": {"method": "It's an input.", "g_per_cm3": 2.42}, "pressure": {"method": "The static pressure at that density, in r²SCAN+rVV10 by our DFT code.", "known_error": "It was within 1.5 GPa of VASP's in 19 films. It depends on the quench, and isn't a prediction of a deposited film's stress.", "gpa": -5.0}, "thermal_conductivity": {"method": "Calculated by the harmonic theory of Allen and Feldman, in r²SCAN+rVV10 without spin, by our plane-wave PAW DFT code. That relaxed the cell's atoms again at its volume, to 0.003 eV/Å, and found its force constants by perturbation theory, at 500 eV and the k-point (¼, ¼, ¼). They were interpolated to 4×4×4 wavevectors, with the long-ranged forces of the Born charges. A mode's diffusivity sums its couplings to the others by the heat flux, and we gave that sum's delta function a Gaussian's standard deviation of 1.5 meV, which is four spacings of the lower half of the modes. The modes have Bose–Einstein statistics, and the structure is frozen at every temperature. Anharmonicity, the long free paths of sound waves, any electrons' heat and a film's interfaces are left out.", "known_error": "It failed its check, and can read far too low. For 17 films of silicon nitride, silicon and carbon at room temperature, it gave a median 0.7 of the measured value, and 0.4 to 1.0 for eight in ten. It told them apart no better than one constant does. Hydrogenated silicon came out at a third of the measured value, and a bulk diamond-like carbon at under a tenth. Three carbon films read 0.8 to 1.5 at room temperature, and 0.4 to 0.9 at 100 K.", "cautions": ["Some of these results are doubtful; see the notes after them."], "at_300_k_w_per_m_k": 0.892, "along_x_y_and_z_at_300_k_w_per_m_k": [0.812, 0.955, 0.911], "by_temperature_w_per_m_k": {"100 K": 0.391, "150 K": 0.589, "200 K": 0.728, "250 K": 0.824, "300 K": 0.892, "400 K": 0.979, "500 K": 1.03, "600 K": 1.06}, "notes_on_the_results": {"cautions": ["In this cell, halving or doubling the Gaussian changes the value at 100 K by 14%."]}}, "dielectric_response": {"method": "Perturbation theory in r²SCAN+rVV10 by our DFT code, on a shifted 2×2×2 mesh, with the ions' part from the harmonic modes at Γ. One soft mode can dominate that part in a cell.", "known_error": "These weren't checked against measurements, and defect levels in a quenched cell's gap can inflate them. In 16 cells the electronic constant was a median 7% above that of a method in VASP, and the static one 11%.", "electronic_dielectric_constant": 7.76, "static_dielectric_constant": 11.5, "mean_born_charges_e": {"C": -2.58, "H": -0.56, "N": -2.98, "Si": 2.15}}, "run_times": ["r²SCAN+rVV10 relaxation, perturbation theory with a field and Allen–Feldman sums in our DFT code (104 atoms): 650 s on 16 vCPUs (AMD EPYC)."]}